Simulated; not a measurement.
{"formula": "LiMo2O5(AsO4)", "space_group": "Pmmn", "property": "electric field gradients and quadrupole couplings", "method": {"name": "r²SCAN", "program": "dft", "known_error": "In our tests on 74 crystals, 83 quadrupole couplings of various elements lay typically 10% from the measured ones, and within 25% four times in five, though small ones can be far off."}, "notes": ["The gradients are for atoms at rest. Vzz is the tensor's principal value of largest size. A coupling is the size of eQVzz/h, for the isotope's tabulated quadrupole moment Q (Stone, IAEA, INDC(NDS)-0833, 2021). A site's number counts its element's sites in the structure's order.", "The remaining notes are on the crystal's structure and ground state.", "In a wide-gap oxide of Ti, V, Nb, Ta, Mo or W, the gap in r²SCAN is typically 0 to 15% below the measured edge of absorption, by our tests."], "caution": "Some of these results are doubtful; see the notes after them.", "values": {"sites": {"Li": {"Vzz_1e21_V_per_m2": 0.086, "asymmetry": 0.22, "isotope": "7Li", "quadrupole_coupling_size_MHz": 0.083, "highest_NQR_line_MHz": 0.042}, "Mo": {"Vzz_1e21_V_per_m2": 7.42, "asymmetry": 0.01, "isotope": "95Mo", "quadrupole_coupling_size_MHz": 3.95, "highest_NQR_line_MHz": 1.18}, "As": {"Vzz_1e21_V_per_m2": -5.47, "asymmetry": 0.92, "Vzz_axis": "along a", "isotope": "75As", "quadrupole_coupling_size_MHz": 41.1, "highest_NQR_line_MHz": 23.3}, "O1": {"Vzz_1e21_V_per_m2": -6.09, "asymmetry": 0.33, "isotope": "17O", "quadrupole_coupling_size_MHz": 3.77, "highest_NQR_line_MHz": 1.11}, "O2": {"Vzz_1e21_V_per_m2": 14.3, "asymmetry": 0.24, "isotope": "17O", "quadrupole_coupling_size_MHz": 8.83, "highest_NQR_line_MHz": 2.62}, "O3": {"Vzz_1e21_V_per_m2": 14.4, "asymmetry": 0.38, "isotope": "17O", "quadrupole_coupling_size_MHz": 8.94, "highest_NQR_line_MHz": 2.61}, "O4": {"Vzz_1e21_V_per_m2": 4.28, "asymmetry": 0.28, "isotope": "17O", "quadrupole_coupling_size_MHz": 2.65, "highest_NQR_line_MHz": 0.783}}}, "structure": {"origin_choice": 2, "cell": {"a": 5.462, "b": 7.585, "c": 8.892}, "sites": [["Li", "2a", 0.25, 0.25, 0.1082], ["Mo", "4e", 0.25, 0.0398, 0.7617], ["As", "2b", 0.25, 0.75, 0.4566], ["O", "2a", 0.25, 0.25, 0.883], ["O", "4e", 0.25, 0.562, 0.5592], ["O", "4f", 0.007, 0.25, 0.6459], ["O", "8g", 0.0055, 0.5683, 0.8348]], "relaxed_in": "r²SCAN", "starting_structure": "a measured one from the Crystallography Open Database"}, "ground_state": {"method": "r²SCAN", "program": "dft", "energy_above_hull_meV_per_atom": 19, "magnetic_order": "none"}, "notes_on_the_results": {"notes": ["By Löwdin's projections, As's p orbital along the axis of Vzz holds 0.65 electrons, and the two across it 0.64 each on average. These counts move charge from anions to cations, so they compare only between sites with like neighbours, and to about 0.03 electron. In our tests an imbalance of under 0.2 electron followed the gradient poorly.", "Where the asymmetry is near 1, Vzz's sign and axis say little."]}, "run_times": {"this_property": ["r²SCAN single point with electric field gradients (26 atoms, 120 k-points): 10 s on 16 vCPUs (AMD EPYC).", "r²SCAN single point (26 atoms, 120 k-points): 15 s on 16 vCPUs (AMD EPYC).", "Together these used 6.7 vCPU-minutes."]}}